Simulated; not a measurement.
{"formula": "BiSeI", "space_group": "Pnma", "property": "relaxed structure and ground state", "method": {"name": "r²SCAN+rVV10", "program": "dft", "spin_orbit_shift_from": {"band gap": "r²SCAN+rVV10+SOC", "formation energy": "r²SCAN+rVV10+SOC"}, "in_general": "The crystal is relaxed with density functional theory in a plane-wave PAW code, using r²SCAN+rVV10, with spin. That is r²SCAN, a meta-GGA functional, with the nonlocal rVV10 term for dispersion forces. DFT starts from a learned potential's guess (PET-MAD or PET-OMat) where that lies near the starting structure, and from the starting structure too where the guess goes far. A few collinear magnetic orders are tried wherever a moment survives, and the relaxation keeps the starting symmetry unless such an order lowers it. All this is at 0 K, for perfectly ordered crystals, without zero-point energy, spin–orbit coupling or a Hubbard U."}, "structure": {"cell": {"a": 8.795, "b": 4.226, "c": 10.663}, "sites": [["Bi", "4c", 0.1256, 0.25, 0.1285], ["Se", "4c", 0.3313, 0.25, 0.4511], ["I", "4c", 0.0152, 0.25, 0.6735]], "relaxed_in": "r²SCAN+rVV10", "starting_structure": "a measured one from the Crystallography Open Database", "before_relaxation": {"space_group": "Pnma", "cell": {"a": 8.697, "b": 4.221, "c": 10.574}, "sites": [["Bi", "4c", 0.1285, 0.25, 0.1275], ["Se", "4c", 0.3306, 0.25, 0.4485], ["I", "4c", 0.0149, 0.25, 0.6718]]}}, "values": {"volume_Å3_per_atom": 33.02, "density_g_per_cm3": 6.95, "formation_energy_eV_per_atom": -0.492, "cohesive_energy_eV_per_atom": 2.73, "band_gap_eV": 1.81, "least_direct_gap_eV": 1.84, "formation_energy_with_spin_orbit_eV_per_atom": -0.404, "band_gap_with_spin_orbit_eV": 1.1, "magnetic_order": "none"}, "measured": ["Measured at an unlisted temperature: a = 8.697 Å, b = 4.221 Å and c = 10.574 Å (Braun and DiSalvo, Acta Crystallographica C, 2000; COD 2010577). The relaxed volume is 2.1% larger. In the measured cell, the relaxed fractional coordinates put every atom within 0.03 Å of its measured place."], "notes_on_the_results": {"notes": ["Relaxed BiSeI: space group Pnma, 12 atoms in the primitive cell, 33.02 Å³ per atom, 6.95 g/cm³", "Neighbours: Bi has 3 Se (1 at 2.72 and 2 at 2.86 Å) and 4 I (2 at 3.23 and 2 at 3.83 Å) [1 more Se at 3.89 Å]. Se has 3 Bi (1 at 2.72 and 2 at 2.86 Å). I has 4 Bi (2 at 3.23 and 2 at 3.83 Å, the nearest two 82° apart).", "The strongest bonds, judged by their lengths, form chains, and the shortest contact between those is Se–I at 3.65 Å.", "Formation energy: −0.492 eV per atom, from rhombohedral Bi (space group R-3m), trigonal Se (space group P3_121) and solid I₂ (space group Cmce).", "Magnetism: no moments survive from a start with parallel spins.", "Band gap (r²SCAN+rVV10): 1.81 eV, indirect, from a point near k = (0.01, 0, 0.42) to a point near k = (0.3, 0.01, 0.38). At their nearest, the two edges' k-points lie 0.21 Å⁻¹ apart. The least direct gap is 1.84 eV, at a point near k = (0.28, 0, 0.36). Here k is in the reciprocal axes of the conventional cell.", "Band gap in r²SCAN+rVV10, with spin–orbit coupling: 1.10 eV, against 1.81 eV without it. With it the least direct gap is 1.13 eV.", "In r²SCAN+rVV10 the coupling raises the formation energy by 0.088 eV per atom, to −0.404."]}, "run_times": {"this_calculation": ["r²SCAN+rVV10 single point, 2 runs (12 atoms): 17 s (16 k-points) and 27 s (30 k-points, spin-polarised) on 4 vCPUs (AMD EPYC).", "r²SCAN+rVV10 relaxation, 2 runs (12 atoms): 10 s (30 k-points, 9 steps) and 13 s (108 k-points, 2 steps) on 16 vCPUs.", "r²SCAN+rVV10 single point with band energies, 2 runs (12 atoms, 36 k-points): 8 s (bands at 67 k-points) and 8 s (bands at 30 k-points) on 16 vCPUs.", "r²SCAN+rVV10 single point with band energies, 3 runs (12 atoms, 36 k-points): from 10 s (bands at 10 k-points) to 37 s (bands at 24 k-points) on 4 vCPUs (AMD EPYC), summing to 66 s.", "r²SCAN+rVV10+SOC single point with band energies, 2 runs (12 atoms, 16 k-points): 13 s (with a search for the band edges over many further k-points) and 31 s (bands at 15 k-points) on 16 vCPUs (AMD EPYC).", "Together these used 29 vCPU-minutes."]}}